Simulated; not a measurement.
{"formula": "Cs2HgBrCl3", "space_group": "Immm", "property": "Bader charges", "method": {"name": "r²SCAN+rVV10, with Bader's analysis of the density", "program": "our DFT code", "known_error": "In our tests on over 100 crystals, our DFT code's and VASP's mean charges of an element differed by 0.01 e in the median, and by about 0.3 e at most, in perchlorates, where our DFT code's match a calculation with all the electrons."}, "notes": ["Sites are numbered by element in the order of the structure's list, and are given only where an element's atoms differ by 0.05 e or more.", "A Bader charge is not an oxidation state: in a salt it's usually smaller, and in an alloy it also counts how the atoms share the space.", "Our own script averages the atoms' charges, and gives any maximum of the density on a bond between two like atoms of a non-metal or metalloid to those atoms.", "The values leave out spin–orbit coupling.", "The remaining notes are on the crystal's structure and ground state.", "The gap of a halide in r²SCAN+rVV10 is typically 25 to 35% too narrow, by our tests."], "values": {"mean_charges_e": {"Cs": 0.87, "Hg": 0.88, "Br": -0.56, "Cl": -0.69}, "charges_of_unlike_sites_e": {"Cl1": -0.65, "Cl2": -0.7}, "mean_basin_volumes_Å3": {"Cs": 39.4, "Hg": 19.4, "Br": 33.1, "Cl": 34.8}}, "structure": {"cell": {"a": 5.377, "b": 5.48, "c": 16.886}, "sites": [["Cs", "4i", 0, 0, 0.358], ["Hg", "2a", 0, 0, 0], ["Br", "2d", 0.5, 0, 0.5], ["Cl", "2b", 0, 0.5, 0.5], ["Cl", "4i", 0, 0, 0.1563]], "relaxed_in": "r²SCAN+rVV10", "starting_structure": "a calculated one from the Alexandria database"}, "ground_state": {"method": "r²SCAN+rVV10", "program": "our DFT code", "energy_above_hull_meV_per_atom": 25, "magnetic_order": "none"}, "notes_on_the_results": {"notes": ["The basins leave out 5% of the cell, where the density is under 0.001 electrons per bohr³."]}, "run_times": {"this_property": ["Our DFT code, r²SCAN+rVV10 single point with Bader charges (7 atoms, 147 k-points): 31 s on 4 vCPUs (Intel Xeon)."]}}